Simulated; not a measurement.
{"material": "amorphous Hf₄₀Ta₂₃Te₃₇ oxide", "nominal_atomic_percent": {"Hf": 12.84, "O": 67.9, "Ta": 7.38, "Te": 11.88}, "how_its_cells_were_made": "The learned potential PET-MAD-S 1.6 cooled 6 melts of about 102 atoms (starting temperature 4200 to 4500 K) at 93 to 98 K/ps, with its pressure corrected to DFT's, to 45% of their starting temperature, and then to 300 K in a few ps. VASP, in r²SCAN+rVV10 without spin, then relaxed each glass's atoms and volume at 0 K. Springs kept the hot anions from pairing. So fast a quench leaves more disorder than a real glass has, and the composition may really crystallise or unmix.", "cell": "Number 1 of 6. One cell's values scatter about the glass's.", "atoms_in_the_cell": {"Hf": 13, "O": 70, "Ta": 8, "Te": 12}, "structure": {"method": "A learned potential's quench, last relaxed in r²SCAN+rVV10 by our DFT code.", "cubic_cell_side_angstrom": 11.308, "positions_angstrom": {"Hf": [[9.93, 10.25, 1.03], [3.8, 2.03, 8.43], [5.32, 3.58, 3.94], [0.44, 1.69, 1.8], [9.68, 8.77, 9.15], [3.08, 4.74, 6.99], [5.25, 7.78, 7.93], [0.99, 7.09, 11.16], [2.25, 4.75, 2.21], [0.04, 0.29, 6.19], [8.72, 2.08, 11.11], [7.92, 8.97, 3.28], [2.48, 2.38, 4.96]], "O": [[2.65, 8.32, 1.25], [10.59, 2.84, 10.25], [4.26, 0.51, 7.06], [4.28, 1.55, 4.0], [8.08, 9.21, 1.01], [2.46, 5.55, 0.27], [8.86, 3.79, 0.96], [11.02, 1.43, 7.84], [8.69, 4.81, 3.66], [9.65, 10.25, 10.39], [6.26, 6.39, 9.12], [7.46, 8.41, 8.11], [4.03, 3.45, 10.69], [4.55, 3.84, 8.05], [7.33, 10.6, 4.75], [9.15, 10.8, 2.98], [5.59, 5.3, 0.86], [9.43, 3.97, 6.2], [6.45, 3.08, 2.35], [0.28, 8.87, 0.75], [1.6, 4.04, 3.97], [11.05, 5.61, 10.64], [8.47, 1.35, 9.27], [6.98, 7.31, 2.69], [9.79, 8.35, 2.56], [11.23, 9.73, 5.31], [0.4, 2.28, 5.42], [10.21, 2.54, 2.98], [0.95, 10.57, 8.06], [2.15, 1.48, 9.39], [2.92, 9.32, 6.86], [7.42, 5.8, 6.77], [2.34, 7.21, 9.68], [0.23, 8.31, 9.6], [0.79, 3.58, 1.35], [11.03, 7.02, 4.67], [8.87, 4.65, 9.12], [7.78, 0.48, 0.72], [2.17, 0.89, 0.76], [9.5, 0.76, 5.42], [3.8, 3.98, 5.2], [3.49, 10.55, 2.13], [2.03, 0.3, 5.53], [3.81, 3.41, 2.19], [5.71, 8.07, 0.37], [5.66, 1.32, 9.1], [2.08, 10.03, 10.35], [10.24, 0.97, 0.68], [6.92, 3.03, 10.82], [4.05, 8.87, 8.98], [0.97, 4.85, 6.54], [2.57, 2.62, 6.95], [1.9, 1.52, 3.16], [8.76, 7.29, 10.07], [0.47, 10.83, 2.03], [0.69, 6.48, 2.05], [3.96, 6.51, 7.22], [6.31, 10.2, 2.49], [0.91, 7.97, 7.23], [7.29, 11.23, 7.36], [5.81, 8.95, 6.31], [9.68, 7.07, 7.58], [2.22, 4.64, 8.96], [9.62, 9.66, 7.27], [6.19, 5.27, 4.37], [2.72, 8.52, 4.1], [4.98, 1.37, 0.92], [6.82, 2.96, 5.26], [8.54, 8.42, 5.21], [3.5, 6.17, 2.91]], "Ta": [[8.04, 6.3, 8.57], [3.6, 1.13, 2.19], [5.56, 3.28, 0.7], [2.1, 8.85, 8.65], [10.69, 8.15, 6.23], [7.61, 9.54, 6.54], [1.93, 10.15, 0.92], [7.72, 4.63, 5.31]], "Te": [[3.9, 8.0, 2.79], [3.68, 10.58, 5.77], [6.53, 10.32, 0.64], [0.3, 8.05, 3.13], [8.29, 0.81, 4.03], [3.62, 5.25, 10.06], [10.81, 4.38, 9.22], [0.5, 0.65, 9.36], [9.99, 4.34, 2.31], [7.13, 1.68, 8.04], [6.9, 6.73, 0.85], [11.15, 4.14, 5.25]]}}, "density": {"method": "The volume that VASP's r²SCAN+rVV10 gave after the learned potential's quench.", "known_error": "It was 4% from the measured density (root mean square) in 45 oxide glasses and dense films.", "g_per_cm3": 7.37}, "thermal_conductivity": {"method": "Calculated by the harmonic theory of Allen and Feldman, in r²SCAN+rVV10 without spin, by our plane-wave PAW DFT code. That relaxed the cell's atoms again at its volume, to 0.003 eV/Å, and found its force constants by perturbation theory, at 500 eV and Γ. They were interpolated to 4×4×4 wavevectors, with the long-ranged forces of the Born charges. A mode's diffusivity sums its couplings to the others by the heat flux, and we gave that sum's delta function a Gaussian's standard deviation of 1 meV, which is four spacings of the lower half of the modes. The modes have Bose–Einstein statistics, and the structure is frozen at every temperature. Anharmonicity, the long free paths of sound waves, any electrons' heat and a film's interfaces are left out.", "known_error": "It usually reads low, and it failed its check on films. For about 55 bulk oxide glasses at room temperature, it gave a median 0.8 of the measured value, and 0.65 to 1.1 for eight in ten. About a quarter of those were measured as diffusivities, which we multiplied by our own heat capacities. For 19 oxide and nitride films the median was 0.8 too, but that range was 0.5 to 1.6, and it predicted the changes between one laboratory's films no better than assuming none. In–Zn and In–Ga–Zn oxides read 0.45 to 0.75, and no oxide of Hf or Zr could be checked. Other temperatures are nearly unchecked, and the cold values can be much lower still, as Si₃N₄'s was at 100 K.", "at_300_k_w_per_m_k": 0.556, "along_x_y_and_z_at_300_k_w_per_m_k": [0.565, 0.542, 0.561], "by_temperature_w_per_m_k": {"100 K": 0.291, "150 K": 0.385, "200 K": 0.458, "250 K": 0.514, "300 K": 0.556, "400 K": 0.61, "500 K": 0.642, "600 K": 0.662}}, "dielectric_response": {"method": "Perturbation theory in r²SCAN+rVV10 by our DFT code, on a shifted 2×2×2 mesh, with the ions' part from the harmonic modes at Γ. One soft mode can dominate that part in a cell.", "known_error": "These weren't themselves checked against measurements. In 356 oxide cells both constants were a median 2% above those of a method in VASP, whose static constant erred by about 25% against measured oxides. That one was 1.6 to 1.8 times too high for five of nine films with much La or Zr, and only 0.4 to 0.6 of the four highest measured constants, those of Nb₂O₅, SrTa₂O₆, LaLuO₃ and a bismuth borate.", "electronic_dielectric_constant": 4.32, "static_dielectric_constant": 19.6, "mean_born_charges_e": {"Hf": 5.05, "O": -2.33, "Ta": 6.03, "Te": 4.13}}, "run_times": ["r²SCAN+rVV10 relaxation, perturbation theory with a field and Allen–Feldman sums in our DFT code (103 atoms): 784 s on 16 vCPUs (AMD EPYC)."]}